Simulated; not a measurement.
{"formula": "BaAu2BiAs", "space_group": "P2_1/m", "property": "plasma frequency and Fermi velocity", "method": {"name": "r²SCAN+rVV10", "program": "The DFT code and BoltzTraP2 26.3.1", "known_error": "In our tests on 28 metals, its plasma frequencies missed the measured ones by 13% in the median and were mostly too high, most of all in the magnets Fe and FeSn, at 1.7 and 2.6 times the measured."}, "notes": ["BoltzTraP2 interpolated the bands from 583 irreducible k-points. The sums over the Fermi surface are at 300 K, without spin–orbit coupling. The plasma frequency is Drude's, unscreened. All electrons are taken to have one mean free path λ, which isn't calculated. Correlations that make electrons heavier are left out."], "values": {"plasma_frequency_eV": 3.84, "rms_fermi_velocity_1e5_m_per_s": 7.67, "resistivity_times_mean_free_path_1e-16_ohm_m2": 27.2, "lowest_plasma_frequency_eV": 2.02, "highest_plasma_frequency_eV": 4.62, "resistivity_times_mean_free_path_along_best_axis_1e-16_ohm_m2": 18.3, "resistivity_times_mean_free_path_along_worst_axis_1e-16_ohm_m2": 80.6}, "structure": {"cell": {"a": 4.871, "b": 4.638, "c": 11.316, "beta": 89.91}, "sites": [["Ba", "2e", 0.2393, 0.25, 0.2748], ["Au", "2e", 0.2705, 0.25, 0.8365], ["Au", "2e", 0.6883, 0.25, 0.4845], ["Bi", "2e", 0.7529, 0.25, -0.0006], ["As", "2e", 0.1946, 0.25, 0.6162]], "relaxed_in": "r²SCAN+rVV10", "starting_structure": "a calculated one from the Open Quantum Materials Database"}, "ground_state": {"method": "r²SCAN+rVV10", "program": "dft", "energy_above_hull_meV_per_atom": 38, "magnetic_order": "none"}, "notes_on_the_results": {"notes": ["The plasma frequency is 4.62 eV along b, 4.33 along a and 2.02 along c, with a root mean square of 3.84. On their own k-mesh, these sums have 0.25 states per eV and atom at the Fermi level.", "The resistivity times λ is 18.3 × 10⁻¹⁶ Ω m² along b, 23.0 along a and 80.6 along c, with a harmonic mean of 27.2."]}, "run_times": {"this_property": ["r²SCAN+rVV10 single point with band energies, 5 runs (10 atoms, 192 k-points): from 13 s (bands at 224 k-points) to 35 s (bands at 320 k-points) on 16 vCPUs (AMD EPYC), summing to 2.1 min.", "BoltzTraP2, band interpolation and Boltzmann transport, 3 runs (10 atoms, 5 bands): from 4 s (88 irreducible k-points) to 6 s (583 irreducible k-points) on 4 vCPUs (AMD EPYC), summing to 15 s.", "Together these used 35 vCPU-minutes."]}}